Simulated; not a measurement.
{"formula": "NaPbCu2Br6", "space_group": "C2/c", "property": "relaxed structure and formation energy", "method": {"name": "r²SCAN+U+rVV10 (U = 3 eV on Cu)", "program": "dft", "known_error": "On oxides, oxysalts and halides of mono- and divalent Cu in our tests, each left out of the fit of its elements' energies, it missed measured formation enthalpies by 0.02 eV per atom on average. Its competing phases and elements may have used any of our builds. Put on one zero, their energies agreed within 0.13 meV per atom in nine of ten, but about one magnetic run in fifty ended in another state."}, "notes": ["The values with spin–orbit coupling rest on a further run, with no atom moved and the spins started along c. All the others leave it out. In our tests on four compounds of Pb, formation energies lay 0.12 eV per atom below measured enthalpies on average without the coupling, and 0.03 below with it.", "The hull is built from a list of measured and predicted phases of these elements, in the same method. Most of those were relaxed by a learned potential and then loosely by DFT, which in a few left the potential's cell as it was.", "The energies of the metals with a U, and of O₂, F₂ and Cl₂, each have a shift that is fitted to measured formation enthalpies.", "A label such as Br1 counts that element's sites, in the structure's order.", "The formation energy is relative to bcc Na, fcc Pb, Cu's fitted energy and solid Br₂.", "Our list of phases has no other structure of this formula, so none was compared.", "r²SCAN+U+rVV10 can choose the wrong magnetic order, or give one to a crystal that really has none."], "caution": "Some of these results are doubtful; see the notes after them.", "structure": {"cell": {"a": 13.448, "b": 12.008, "c": 7.358, "beta": 101.23}, "sites": [["Na", "4e", 0, 0.2126, 0.25], ["Pb", "4e", 0, 0.6021, 0.25], ["Cu", "8f", 0.1853, 0.0801, 0.7994], ["Br", "8f", 0.1324, 0.2382, 0.6097], ["Br", "8f", 0.1228, 0.4033, 0.1404], ["Br", "8f", 0.1412, 0.0746, 0.0975]], "relaxed_in": "r²SCAN+U+rVV10 (U = 3 eV on Cu)", "before_relaxation": {"source": "a calculated one from the Alexandria database", "space_group": "C2/c", "cell": {"a": 14.332, "b": 12.754, "c": 7.359, "beta": 107.78}, "sites": [["Na", "4e", 0, 0.1306, 0.25], ["Pb", "4e", 0, 0.6076, 0.25], ["Cu", "8f", 0.2001, 0.087, 0.7602], ["Br", "8f", 0.1224, 0.2446, 0.6013], ["Br", "8f", 0.1227, 0.4151, 0.1661], ["Br", "8f", 0.1326, 0.0503, 0.018]]}}, "values": {"formation_energy_eV_per_atom": -0.852, "energy_above_hull_meV_per_atom": 63, "band_gap_eV": 0.0, "states_at_fermi_level_per_eV_per_atom": 0.21, "unenhanced_sommerfeld_coefficient_mJ_per_K2_per_mol_of_atoms": 0.5, "density_g_per_cm3": 4.77, "volume_Å3_per_atom": 29.13, "magnetic_order": "antiferromagnetic", "kind_of_order_is_decided_in_this_method": false, "net_moment_μB_per_formula_unit": 0.0, "formation_energy_with_spin_orbit_eV_per_atom": -0.824, "band_gap_with_spin_orbit_eV": 0.0, "states_at_fermi_level_with_spin_orbit_per_eV_per_atom": 0.24, "dimensions_of_bonding": 3, "is_polar": false, "nearest_neighbours_Å": {"Cu–Br": 2.38, "Na–Br": 2.9, "Pb–Br": 2.94}, "neighbours": {"Na": "6 Br (2 at 2.90, 2 at 2.91 and 2 at 3.02 Å) [NaBr₆ octahedron, angles 82 to 110°]", "Pb": "6 Br (2 at 2.94, 2 at 3.02 and 2 at 3.10 Å) [PbBr₆ octahedron, angles 79 to 98°]", "Cu": "4 Br (3 at 2.38 and 1 at 2.54 Å) [CuBr₄ tetrahedron, angles 103 to 118°]", "Br1": "1 Cu at 2.38 Å, 1 Na at 2.90 Å and 1 Pb at 2.94 Å", "Br2": "1 Cu at 2.54 Å, 2 Pb at 3.02 and 3.10 Å and 1 Na at 3.02 Å", "Br3": "2 Cu at 2.38 Å (121° apart) and 1 Na at 2.91 Å"}, "lowest_mixture_of_other_formulas": [{"formula": "Cu3Br4", "space_group": "P-43m", "share_of_atoms": 0.35, "formation_energy_eV_per_atom": -0.489, "structure_is_from": "OQMD"}, {"formula": "PbBr2", "space_group": "Pnma", "share_of_atoms": 0.3, "formation_energy_eV_per_atom": -1.055, "structure_is_from": "the Materials Project"}, {"formula": "NaBr", "space_group": "Fm-3m", "share_of_atoms": 0.2, "formation_energy_eV_per_atom": -1.8, "structure_is_from": "the Materials Project"}, {"formula": "CuBr2", "space_group": "C2/m", "share_of_atoms": 0.15, "formation_energy_eV_per_atom": -0.451, "structure_is_from": "the Materials Project"}], "energy_above_that_mixture_meV_per_atom": 63}, "notes_on_the_results": {"notes": ["DFT reaches this structure both by itself and after a learned potential has taken the relaxation's first steps. No distortion of lower symmetry was looked for, except any that an order of spins or orbitals brings, so the crystal may be unstable against one.", "The states at the Fermi level are averaged over about 0.1 eV. Its bands overlap so little that this average may be what gives it most of them, so they and the Sommerfeld coefficient are only rough.", "The crystal's relaxation moved far from the starting structure.", "Through its 6 Br, Na shares edges with 3 Pb, and corners with 8 Cu. Through its 6 Br, Pb shares edges with 3 Na and 2 Pb, and corners with 6 Cu. Through its 4 Br, Cu shares corners with 4 Na, 3 Pb and 2 Cu (Cu–Br–Cu 121°).", "The magnetic order is undecided, since the lowest states are too close to rank with confidence.", "Occupations of the d shells' natural orbitals, out of 1 for each spin, with U = 3 eV on Cu: Cu, majority 1.00 × 3, 0.99 × 2 and minority 1.00 × 2, 0.99 × 2, 0.75.", "The electrons with a U may settle in several states, and this is the lowest that a search found in this cell.", "It has no gap, as the valence and conduction bands overlap, by at least 0.07 eV.", "With spin–orbit coupling it has no gap, as the valence and conduction bands overlap by at least 0.06 eV. Without it there is none, as they overlap by at least 0.07 eV. The two overlaps come from different k-points, so a change in them needn't all be the coupling's.", "The crystal comes out as a metal with its U, which suits insulators: a U favours moments, and an order of charges or orbitals that would open a gap can be missed."]}, "run_times": {"relaxation_and_ground_state": ["The learned potential PET-MAD, first guess at the structure, which DFT may not use (20 atoms): 20 s on 4 vCPUs (AMD EPYC).", "r²SCAN+U+rVV10 single point, 22 runs: from 9 s (20 atoms, 18 k-points, spin-polarised) to 70 s (20 atoms, 48 k-points, spin-polarised, light settings) on 16 vCPUs (Intel Xeon), summing to 12 min.", "r²SCAN+U+rVV10 single point, 2 runs (20 atoms, 12 k-points, spin-polarised, light settings): 19 to 34 s each on 4 vCPUs (Intel Xeon).", "r²SCAN+U+rVV10 search for the lowest filling of the orbitals, 4 runs (20 atoms, spin-polarised, light settings): from 98 s (4 k-points) to 20 min (6 k-points) on 4 vCPUs (Intel Xeon), summing to 39 min.", "r²SCAN+U+rVV10 single point, 5 runs (spin-polarised): from 39 s to 71 s (both of those: 20 atoms, 45 k-points, light settings) on 16 vCPUs, summing to 4.7 min.", "r²SCAN+U+rVV10 relaxation, 5 runs (20 atoms, spin-polarised): from 19 s (30 k-points, 2 steps) to 2.9 min (75 k-points, 10 steps) on 16 vCPUs (Intel Xeon), summing to 6.3 min.", "r²SCAN+U+rVV10 single point with band energies, 2 runs (20 atoms, 144 k-points, spin-polarised): 2.3 min (bands at 37 k-points) and 3.1 min (bands at 151 k-points) on 16 vCPUs (Intel Xeon).", "r²SCAN+U+rVV10 single point with density of states (20 atoms, 32 k-points, 256-point k-mesh for the density of states, spin-polarised): 83 s on 16 vCPUs (Intel Xeon).", "r²SCAN+U+rVV10+SOC single point with density of states (20 atoms, 32 k-points, 256-point k-mesh for the density of states): 2.6 min on 16 vCPUs (AMD EPYC).", "r²SCAN+U+rVV10+SOC single point with band energies (20 atoms, 32 k-points, bands at 9 k-points): 70 s on 16 vCPUs (AMD EPYC).", "Together these used 12 vCPU-hours."]}}